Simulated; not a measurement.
{"formula": "BaAl(BO3)F2", "space_group": "P-62c", "property": "piezoelectric response", "method": {"name": "r²SCAN, from the Berry phases and stresses of strained cells, the Born charges and the vibrations at Γ, at 0 K", "program": "dft", "known_error": "In our tests of r²SCAN on three crystals like wurtzite, d₃₃ was 2 to 20% from the measured one, and a soft crystal's coefficients, or those whose electrons' and atoms' parts largely cancel, can be much further off."}, "notes": ["The coefficients are the independent ones of one domain, in Voigt's notation, with x along a and y in the plane of a and b. e is for a held strain, and d for a free crystal.", "The remaining notes are on the crystal's structure and ground state.", "The gap in r²SCAN is typically 20 to 30% too narrow, by our tests."], "structure": {"cell": {"a": 4.887, "c": 9.372}, "sites": [["Ba", "2a", 0, 0, 0], ["Al", "2c", "1/3", "2/3", 0.25], ["B", "2d", "2/3", "1/3", 0.25], ["O", "6h", 0.3829, 0.0555, 0.25], ["F", "4f", "1/3", "2/3", 0.0538]], "relaxed_in": "r²SCAN", "starting_structure": "a measured one from the Crystallography Open Database"}, "values": {"largest_longitudinal_e_C_per_m2": 0.13, "largest_longitudinal_d_pC_per_N": 1.6, "largest_shear_d_pC_per_N": 3.1, "size_of_hydrostatic_d_pC_per_N": 0.0, "largest_longitudinal_g_mV_m_per_N": 20.0, "largest_thickness_coupling_k2_percent": 0.1, "largest_shear_thickness_coupling_k2_percent": 0.5, "largest_clamped_film_e31f_C_per_m2": 0.2, "largest_harvesting_figure_GPa": 0.5, "e_C_per_m2": {"e11": 0.13}, "d_pC_per_N": {"d11": 1.6}, "elastic_constants_GPa": {"C11": 165, "C12": 78.9, "C13": 41.3, "C33": 97.7, "C44": 42.5}}, "ground_state": {"method": "r²SCAN", "program": "dft", "energy_above_hull_meV_per_atom": 0, "magnetic_order": "none"}, "notes_on_the_results": {"notes": ["The longitudinal e is largest in size along a, at +0.13 C/m². Of that, −0.26 comes from the electrons with the atoms held, and +0.39 from the atoms' shifts, to which the vibration at 515 cm⁻¹ (55% Al and 38% O, by kinetic energy) gives +0.22.", "A plate's most nearly longitudinal thickness vibration has a coupling k² of up to 0.1%, with the plate's normal along a. Along it, the static permittivity with the cell held is 8.7, and the stiffness against stretching is 165 GPa. A shear thickness vibration's k² is up to 0.5%, with the normal along the lattice's [1 −1 0].", "In a film that its substrate holds in the plane, the transverse coefficient e₃₁,f, which is the charge on its faces for a stretch in the plane, is up to 0.20 C/m² in size, with the film's normal along a. The harvesting figure e₃₁,f²/ε is up to 0.5 GPa, with the normal along a, where the film's relative permittivity is 8.7.", "In size, the largest longitudinal d is 1.6 pC/N, along a. The largest voltage coefficient g of a plate with electrodes on its faces, which is d over the free crystal's permittivity, both along its normal, is 20.0 mV m/N, along a. The largest shear coefficient of any cut is 3.1 pC/N in size, with the field along the lattice's [1 −1 0], and the shear in a plane that contains the field. The crystal isn't polar, so an equal pressure on all sides gives no polarisation.", "The remaining notes are on the crystal's structure and ground state.", "The crystal's relaxation began in space group P-6 with 16 atoms in the primitive cell, and ended within 0.03 Å of the higher symmetry of space group P-62c."]}, "run_times": {"this_property": ["r²SCAN DFPT Γ-point phonons, permittivity and Born charges with their ground state (16 atoms, 75 k-points): 59 s on 16 vCPUs (AMD EPYC).", "r²SCAN single point with Berry-phase polarisation, 5 runs (16 atoms, 75 k-points): 9 to 36 s each on 4 vCPUs (AMD EPYC), summing to 1.9 min.", "Together these used 23 vCPU-minutes."]}}